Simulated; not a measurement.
{"formula": "CdNiCl4", "space_group": "C2/m", "property": "magnetic ground state among collinear orders", "method": {"name": "r²SCAN+U+rVV10 (U = 2.4 eV on Ni)", "program": "dft", "known_error": "On oxides and halides with a U in our tests, it told rightly whether a magnet has a net moment or is an antiferromagnet in 158 of 184, missed measured ordered moments by 0.3 μB on average, and gave an order to 10 of 11 that really have none. Its competing phases and elements may have used any of our builds. Put on one zero, their energies agreed within 0.13 meV per atom in nine of ten, but about one magnetic run in fifty ended in another state."}, "notes": ["The moments are spins alone, and a site's is that within a sphere whose radius is about 0.4 of its atom's shortest bond.", "A label such as Cl1 counts that element's sites, in the structure's order.", "In our tests on five chlorides and bromides, the gap in r²SCAN with a U was up to 1.5 eV too narrow."], "caution": "Some of these results are doubtful; see the notes after them.", "structure": {"cell": {"a": 11.726, "b": 3.621, "c": 6.399, "beta": 100.92}, "sites": [["Cd", "2a", 0, 0, 0], ["Ni", "2d", 0, 0.5, 0.5], ["Cl", "4i", 0.1165, 0, 0.3925], ["Cl", "4i", 0.377, 0, 0.1503]], "relaxed_in": "r²SCAN+U+rVV10 (U = 2.4 eV on Ni)", "starting_structure": "a calculated one from the Alexandria database"}, "values": {"magnetic_order": "antiferromagnetic", "kind_of_order_is_decided_in_this_method": true, "net_moment_μB_per_formula_unit": 0.0, "site_moments_μB": {"Ni": [1.69, -1.69], "Cl1": [0.09, -0.09], "Cl2": [0.04, -0.04]}, "list_of_orders": [{"order": "the ground state's order (spins opposed in none of the Ni–Ni pairs at 3.62 Å, none at 6.14 Å and all at 6.40 Å)", "energy_meV_per_magnetic_atom": -0.9}, {"order": "spins opposed in none of the Ni–Ni pairs at 3.62 Å, all at 6.14 Å and all at 6.40 Å", "energy_meV_per_magnetic_atom": -0.8}, {"order": "spins opposed in none of the Ni–Ni pairs at 3.62 Å, all at 6.14 Å and none at 6.40 Å", "energy_meV_per_magnetic_atom": -0.1}, {"order": "parallel spins", "energy_meV_per_magnetic_atom": 0}, {"order": "spins opposed in all of the Ni–Ni pairs at 3.62 Å, half at 6.14 Å and none at 6.40 Å", "energy_meV_per_magnetic_atom": 5.4}]}, "ground_state": {"method": "r²SCAN+U+rVV10", "program": "dft", "energy_above_hull_meV_per_atom": 23}, "notes_on_the_results": {"notes": ["By their coarse meshes of k-points, the list's energies can be several meV off.", "Spins are parallel out to 6.14 Å, and opposed in all of the Ni–Ni pairs at 6.40 Å and in none at 7.24 Å. The spins form alternating (001) layers, 6.3 Å apart.", "This is the lowest state found from 13 collinear starts. The list's distances and energies, per Ni, are from rougher runs with fewer k-points, on the structure relaxed from parallel spins. With the full k-points, and relaxed only where that promised a gain, this state lies 1.0 meV per Ni below parallel spins. Relaxing this order promised next to no gain, so its structure is the one to which the parallel start relaxed. The list leaves out further states, from +1.6 up."]}}